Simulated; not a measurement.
{"formula": "In2SnSe", "space_group": "I-42d", "property": "dielectric response", "method": {"name": "r²SCAN perturbation theory for the field, and r²SCAN+rVV10 finite displacements for the vibrations, at 0 K", "program": "dft", "known_error": "In our tests against measurements, in r²SCAN, electronic permittivities were typically 5% off (81 crystals)."}, "notes": ["HSE06, or a U, can also open a gap in a crystal that is really a metal, and an insulator's response then doesn't apply to it."], "caution": "The crystal's structure or ground state is in some doubt; see the notes after the results.", "values": {"static_permittivity": null, "electronic_permittivity": null, "ionic_permittivity": null, "refractive_index": null, "principal_refractive_indices": null, "birefringence": null, "reflectance_below_the_gap": null, "electronic_polarisability_Å3_per_formula_unit": null, "static_permittivity_tensor": null, "electronic_permittivity_tensor": null, "born_charges_e": null, "infrared_active_frequencies_cm-1": null, "permittivity_that_each_adds": null, "other_optical_frequencies_cm-1": null, "highest_polar_longitudinal_frequency_cm-1": null}, "structure": {"cell": {"a": 6.34, "c": 12.959}, "sites": [["In", "8d", 0.2526, 0.25, 0.125], ["Sn", "4a", 0, 0, 0], ["Se", "4b", 0, 0, 0.5]], "relaxed_in": "r²SCAN+rVV10", "starting_structure": "a calculated one from the Alexandria database"}, "ground_state": {"method": "r²SCAN+rVV10", "program": "dft", "energy_above_hull_meV_per_atom": 54, "magnetic_order": "none"}, "notes_on_the_results": {"notes": ["No permittivity is given. In r²SCAN+rVV10 the crystal has no gap, so it screens a steady field completely.", "The crystal has no gap in r²SCAN+rVV10, and a separate run found one of 0.13 eV in HSE06. Band gap in HSE06, with spin–orbit coupling: none, or under 0.05 eV, against 0.13 eV without it.", "The remaining notes are on the crystal's structure and ground state.", "The ground state's bands, in r²SCAN+rVV10, touch or overlap only slightly, and that functional can close a real gap."]}}